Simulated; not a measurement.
{"material": "amorphous La₀.₆Ga₀.₄O₁.₅ on GaN", "family": "amorphous insulators on GaN and silicon carbide", "design": {"channel": "GaN", "host": "La", "guest": "Ga", "share": 0.4, "nitrogen": 0}, "what": "one periodic stack of amorphous La₀.₆Ga₀.₄O₁.₅ and GaN(0001), with two interfaces", "formula": "Ga137La25H18N120O72", "method": "Quenched from the melt with the learned potential PET-MAD, and partly relaxed in r²SCAN with the channel's inner planes held. The barriers use this stack's line-up, HSE06 edges for the channel, and dielectric-dependent PBE0 edges for the vibrating glass. The channel is two mirrored halves, whose backs are capped with hydrogen and face each other across a gap.", "check_against_measurements": {"summary": "Barriers for holes were compared with 18 photoemission values from three groups, mostly of simple oxides on GaN. A change of insulator within one group's values was 0.63 eV off, against 1.03 eV for predicting no change, but among the metal oxides alone it was hardly better than predicting no change. Barriers for electrons failed the same check (1.6 eV off, no better than no change), and oxynitrides, the interface's own dipole and the other properties are unchecked.", "properties": {"barrier for holes": {"bar": "missed, with an error in a change of 0.63 eV, where 0.5 was allowed and predicting no change gives 1.03", "least_change_taken_as_resolved": "0.65 eV"}}, "failed": {"barrier for electrons": "an error in a change of 1.63 eV, against a bar of 0.50 and 1.60 for predicting no change"}}, "known_limit": "Against 12 measured cases on GaN and SiC, ten of this method's conduction edges were within about 0.8 eV, as often high as low. MgO's was about 3 eV too low, and that of an oxide of Al and Ti 1.5 eV too high. So a change in the barrier for electrons between insulators was no better than predicting none.", "caveats": ["By our own rule, a cell is partly crystallised if its cations' strongest Bragg peak is over half a perfect crystal's. Glassy ones have 0.15 to 0.4 of it, and some lie between.", "The hybrid's gaps of these glasses can miss those of real films by about 2 eV either way. Silica's is 9.9 eV against a measured 8.9 (Afanas'ev and Stesmans, 2000), and MgO's barriers on GaN are 2.3 eV for holes and 0.1 for electrons, against a measured 1.2 and 2.8 (Supardan and colleagues, 2019)."], "against_photoemission": "This very pair wasn't compared. In the check's La₂O₃ on GaN, the barrier for holes is 0.97 eV below one group's measured value. This design may miss by another amount.", "quench_ps": 13.8, "partly_crystallised": false, "strongest_bragg_peak_of_the_cations": 0.436, "barriers_ev": {"electrons": 1.12, "holes": 1.086}, "r2scan_gap_at_one_k_point_ev": 2.359, "largest_force_left_ev_angstrom": 0.095, "structure_from_learned_potential": {"lattice_angstrom": [[9.567, 5.524, 0.0], [-9.567, 5.524, 0.0], [0.0, 0.0, 46.35]], "sites_fractional": [["Ga", 0.9969, 0.4953, 0.6061], ["Ga", 0.1639, 0.832, 0.604], ["Ga", 0.9921, 0.9902, 0.6064], ["Ga", 0.167, 0.3367, 0.606], ["Ga", 0.3309, 0.6654, 0.5962], ["Ga", 0.3254, 0.165, 0.6068], ["Ga", 0.5022, 0.5097, 0.6056], ["Ga", 0.661, 0.8391, 0.6043], ["Ga", 0.4967, 0.9993, 0.6077], ["Ga", 0.6668, 0.3298, 0.6056], ["Ga", 0.8317, 0.6621, 0.6027], ["Ga", 0.8388, 0.1623, 0.6057], ["N", 0.1621, 0.663, 0.591], ["N", 0.3316, 0.0011, 0.5923], ["N", 0.1595, 0.1643, 0.5926], ["N", 0.3332, 0.4996, 0.5902], ["N", 0.4941, 0.8351, 0.5902], ["N", 0.4974, 0.3345, 0.5934], ["N", 0.6684, 0.6731, 0.5911], ["N", 0.8318, 0.9967, 0.5906], ["N", 0.6668, 0.1609, 0.5928], ["N", 0.832, 0.4946, 0.5907], ["N", 0.9986, 0.8302, 0.5903], ["N", 0.0008, 0.3343, 0.5915], ["Ga", 0.1636, 0.6659, 0.5482], ["Ga", 0.3339, 0.0009, 0.5499], ["Ga", 0.1654, 0.1659, 0.5501], ["Ga", 0.3332, 0.4975, 0.548], ["Ga", 0.5016, 0.836, 0.548], ["Ga", 0.4997, 0.3331, 0.5502], ["Ga", 0.6669, 0.6677, 0.5491], ["Ga", 0.8341, 0.0001, 0.5491], ["Ga", 0.6671, 0.1658, 0.5501], ["Ga", 0.8331, 0.4987, 0.549], ["Ga", 0.9997, 0.8338, 0.5488], ["Ga", 0.0001, 0.3335, 0.5495], ["N", 0.0, 0.5, 0.5355], ["N", 0.1667, 0.8333, 0.5355], ["N", 0.0, 0.0, 0.5355], ["N", 0.1667, 0.3333, 0.5355], ["N", 0.3333, 0.6667, 0.5355], ["N", 0.3333, 0.1667, 0.5355], ["N", 0.5, 0.5, 0.5355], ["N", 0.6667, 0.8333, 0.5355], ["N", 0.5, 0.0, 0.5355], ["N", 0.6667, 0.3333, 0.5355], ["N", 0.8333, 0.6667, 0.5355], ["N", 0.8333, 0.1667, 0.5355], ["Ga", 0.0, 0.5, 0.4933], ["Ga", 0.1667, 0.8333, 0.4933], ["Ga", 0.0, 0.0, 0.4933], ["Ga", 0.1667, 0.3333, 0.4933], ["Ga", 0.3333, 0.6667, 0.4933], ["Ga", 0.3333, 0.1667, 0.4933], ["Ga", 0.5, 0.5, 0.4933], ["Ga", 0.6667, 0.8333, 0.4933], ["Ga", 0.5, 0.0, 0.4933], ["Ga", 0.6667, 0.3333, 0.4933], ["Ga", 0.8333, 0.6667, 0.4933], ["Ga", 0.8333, 0.1667, 0.4933], ["N", 0.1667, 0.6667, 0.4795], ["N", 0.3333, 1.0, 0.4795], ["N", 0.1667, 0.1667, 0.4795], ["N", 0.3333, 0.5, 0.4795], ["N", 0.5, 0.8333, 0.4795], ["N", 0.5, 0.3333, 0.4795], ["N", 0.6667, 0.6667, 0.4795], ["N", 0.8333, 1.0, 0.4795], ["N", 0.6667, 0.1667, 0.4795], ["N", 0.8333, 0.5, 0.4795], ["N", 0.0, 0.8333, 0.4795], ["N", 1.0, 0.3333, 0.4795], ["Ga", 0.1667, 0.6667, 0.4372], ["Ga", 0.3333, 1.0, 0.4372], ["Ga", 0.1667, 0.1667, 0.4372], ["Ga", 0.3333, 0.5, 0.4372], ["Ga", 0.5, 0.8333, 0.4372], ["Ga", 0.5, 0.3333, 0.4372], ["Ga", 0.6667, 0.6667, 0.4372], ["Ga", 0.8333, 1.0, 0.4372], ["Ga", 0.6667, 0.1667, 0.4372], ["Ga", 0.8333, 0.5, 0.4372], ["Ga", 0.0, 0.8333, 0.4372], ["Ga", 1.0, 0.3333, 0.4372], ["N", 0.0, 0.5, 0.4234], ["N", 0.1667, 0.8333, 0.4234], ["N", 0.0, 0.0, 0.4234], ["N", 0.1667, 0.3333, 0.4234], ["N", 0.3333, 0.6667, 0.4234], ["N", 0.3333, 0.1667, 0.4234], ["N", 0.5, 0.5, 0.4234], ["N", 0.6667, 0.8333, 0.4234], ["N", 0.5, 0.0, 0.4234], ["N", 0.6667, 0.3333, 0.4234], ["N", 0.8333, 0.6667, 0.4234], ["N", 0.8333, 0.1667, 0.4234], ["Ga", 0.0, 0.5, 0.3812], ["Ga", 0.1667, 0.8333, 0.3812], ["Ga", 0.0, 0.0, 0.3812], ["Ga", 0.1667, 0.3333, 0.3812], ["Ga", 0.3333, 0.6667, 0.3812], ["Ga", 0.3333, 0.1667, 0.3812], ["Ga", 0.5, 0.5, 0.3812], ["Ga", 0.6667, 0.8333, 0.3812], ["Ga", 0.5, 0.0, 0.3812], ["Ga", 0.6667, 0.3333, 0.3812], ["Ga", 0.8333, 0.6667, 0.3812], ["Ga", 0.8333, 0.1667, 0.3812], ["N", 0.1667, 0.6667, 0.3674], ["N", 0.3333, 1.0, 0.3674], ["N", 0.1667, 0.1667, 0.3674], ["N", 0.3333, 0.5, 0.3674], ["N", 0.5, 0.8333, 0.3674], ["N", 0.5, 0.3333, 0.3674], ["N", 0.6667, 0.6667, 0.3674], ["N", 0.8333, 1.0, 0.3674], ["N", 0.6667, 0.1667, 0.3674], ["N", 0.8333, 0.5, 0.3674], ["N", 0.0, 0.8333, 0.3674], ["N", 1.0, 0.3333, 0.3674], ["H", 0.3333, 1.0, 0.3454], ["H", 0.1667, 0.1667, 0.3454], ["H", 0.3333, 0.5, 0.3454], ["H", 0.5, 0.8333, 0.3454], ["H", 0.6667, 0.6667, 0.3454], ["H", 0.6667, 0.1667, 0.3454], ["H", 0.8333, 0.5, 0.3454], ["H", 0.0, 0.8333, 0.3454], ["H", 1.0, 0.3333, 0.3454], ["Ga", 0.995, 0.4933, 0.0015], ["Ga", 0.1632, 0.8302, 0.0027], ["Ga", 0.9976, 0.0009, 0.9971], ["Ga", 0.1629, 0.3295, 0.999], ["Ga", 0.3323, 0.6646, 0.0008], ["Ga", 0.329, 0.1613, 1.0], ["Ga", 0.4987, 0.4964, 0.0024], ["Ga", 0.6657, 0.8268, 0.9973], ["Ga", 0.5045, 0.996, 0.003], ["Ga", 0.6584, 0.3307, 0.002], ["Ga", 0.834, 0.6652, 0.0014], ["Ga", 0.83, 0.1636, 0.0017], ["N", 0.1628, 0.6619, 0.0138], ["N", 0.3332, 0.9963, 0.014], ["N", 0.1644, 0.1642, 0.0129], ["N", 0.3293, 0.4965, 0.0142], ["N", 0.5014, 0.8273, 0.0143], ["N", 0.4921, 0.3265, 0.0149], ["N", 0.667, 0.6641, 0.0139], ["N", 0.8294, 0.9953, 0.0128], ["N", 0.6651, 0.1667, 0.0151], ["N", 0.8298, 0.4962, 0.0147], ["N", 0.9994, 0.8362, 0.0139], ["N", 0.9988, 0.3302, 0.0143], ["Ga", 0.1665, 0.6659, 0.0564], ["Ga", 0.3336, 0.0002, 0.0564], ["Ga", 0.1661, 0.1662, 0.0554], ["Ga", 0.3323, 0.4991, 0.0561], ["Ga", 0.5009, 0.8319, 0.0562], ["Ga", 0.4988, 0.3321, 0.0567], ["Ga", 0.6669, 0.6672, 0.056], ["Ga", 0.8328, 0.9985, 0.0553], ["Ga", 0.667, 0.1671, 0.0568], ["Ga", 0.833, 0.4998, 0.0566], ["Ga", 0.9998, 0.8347, 0.0561], ["Ga", 0.0005, 0.333, 0.0563], ["N", 0.0, 0.5, 0.0698], ["N", 0.1667, 0.8333, 0.0698], ["N", 0.0, 0.0, 0.0698], ["N", 0.1667, 0.3333, 0.0698], ["N", 0.3333, 0.6667, 0.0698], ["N", 0.3333, 0.1667, 0.0698], ["N", 0.5, 0.5, 0.0698], ["N", 0.6667, 0.8333, 0.0698], ["N", 0.5, 0.0, 0.0698], ["N", 0.6667, 0.3333, 0.0698], ["N", 0.8333, 0.6667, 0.0698], ["N", 0.8333, 0.1667, 0.0698], ["Ga", 0.0, 0.5, 0.1121], ["Ga", 0.1667, 0.8333, 0.1121], ["Ga", 0.0, 0.0, 0.1121], ["Ga", 0.1667, 0.3333, 0.1121], ["Ga", 0.3333, 0.6667, 0.1121], ["Ga", 0.3333, 0.1667, 0.1121], ["Ga", 0.5, 0.5, 0.1121], ["Ga", 0.6667, 0.8333, 0.1121], ["Ga", 0.5, 0.0, 0.1121], ["Ga", 0.6667, 0.3333, 0.1121], ["Ga", 0.8333, 0.6667, 0.1121], ["Ga", 0.8333, 0.1667, 0.1121], ["N", 0.1667, 0.6667, 0.1259], ["N", 0.3333, 1.0, 0.1259], ["N", 0.1667, 0.1667, 0.1259], ["N", 0.3333, 0.5, 0.1259], ["N", 0.5, 0.8333, 0.1259], ["N", 0.5, 0.3333, 0.1259], ["N", 0.6667, 0.6667, 0.1259], ["N", 0.8333, 1.0, 0.1259], ["N", 0.6667, 0.1667, 0.1259], ["N", 0.8333, 0.5, 0.1259], ["N", 0.0, 0.8333, 0.1259], ["N", 1.0, 0.3333, 0.1259], ["Ga", 0.1667, 0.6667, 0.1681], ["Ga", 0.3333, 1.0, 0.1681], ["Ga", 0.1667, 0.1667, 0.1681], ["Ga", 0.3333, 0.5, 0.1681], ["Ga", 0.5, 0.8333, 0.1681], ["Ga", 0.5, 0.3333, 0.1681], ["Ga", 0.6667, 0.6667, 0.1681], ["Ga", 0.8333, 1.0, 0.1681], ["Ga", 0.6667, 0.1667, 0.1681], ["Ga", 0.8333, 0.5, 0.1681], ["Ga", 0.0, 0.8333, 0.1681], ["Ga", 1.0, 0.3333, 0.1681], ["N", 0.0, 0.5, 0.1819], ["N", 0.1667, 0.8333, 0.1819], ["N", 0.0, 0.0, 0.1819], ["N", 0.1667, 0.3333, 0.1819], ["N", 0.3333, 0.6667, 0.1819], ["N", 0.3333, 0.1667, 0.1819], ["N", 0.5, 0.5, 0.1819], ["N", 0.6667, 0.8333, 0.1819], ["N", 0.5, 0.0, 0.1819], ["N", 0.6667, 0.3333, 0.1819], ["N", 0.8333, 0.6667, 0.1819], ["N", 0.8333, 0.1667, 0.1819], ["Ga", 0.0, 0.5, 0.2241], ["Ga", 0.1667, 0.8333, 0.2241], ["Ga", 0.0, 0.0, 0.2241], ["Ga", 0.1667, 0.3333, 0.2241], ["Ga", 0.3333, 0.6667, 0.2241], ["Ga", 0.3333, 0.1667, 0.2241], ["Ga", 0.5, 0.5, 0.2241], ["Ga", 0.6667, 0.8333, 0.2241], ["Ga", 0.5, 0.0, 0.2241], ["Ga", 0.6667, 0.3333, 0.2241], ["Ga", 0.8333, 0.6667, 0.2241], ["Ga", 0.8333, 0.1667, 0.2241], ["N", 0.1667, 0.6667, 0.2379], ["N", 0.3333, 1.0, 0.2379], ["N", 0.1667, 0.1667, 0.2379], ["N", 0.3333, 0.5, 0.2379], ["N", 0.5, 0.8333, 0.2379], ["N", 0.5, 0.3333, 0.2379], ["N", 0.6667, 0.6667, 0.2379], ["N", 0.8333, 1.0, 0.2379], ["N", 0.6667, 0.1667, 0.2379], ["N", 0.8333, 0.5, 0.2379], ["N", 0.0, 0.8333, 0.2379], ["N", 1.0, 0.3333, 0.2379], ["H", 0.3333, 1.0, 0.26], ["H", 0.1667, 0.1667, 0.26], ["H", 0.3333, 0.5, 0.26], ["H", 0.5, 0.8333, 0.26], ["H", 0.6667, 0.6667, 0.26], ["H", 0.6667, 0.1667, 0.26], ["H", 0.8333, 0.5, 0.26], ["H", 0.0, 0.8333, 0.26], ["H", 1.0, 0.3333, 0.26], ["O", 0.8103, 0.1399, 0.7482], ["O", 0.5878, 0.8584, 0.7511], ["O", 0.6436, 0.038, 0.6976], ["O", 0.1464, 0.8046, 0.6434], ["O", 0.1027, 0.9087, 0.868], ["O", 0.0005, 0.0223, 0.9579], ["La", 0.598, 0.1729, 0.743], ["Ga", 0.7954, 0.3264, 0.9485], ["O", 0.3066, 0.5657, 0.7383], ["La", 0.9978, 0.3961, 0.7481], ["O", 0.663, 0.5543, 0.6986], ["O", 0.6605, 0.8056, 0.9575], ["Ga", 0.9786, 0.2023, 0.8394], ["O", 0.8082, 0.6342, 0.7497], ["O", 0.8645, 0.676, 0.9621], ["O", 0.3279, 0.3649, 0.7005], ["O", 0.6789, 0.7314, 0.8682], ["Ga", 0.3325, 0.4943, 0.9491], ["O", 0.4115, 0.255, 0.8117], ["La", 0.3102, 0.4124, 0.7936], ["La", 0.2345, 0.4358, 0.8778], ["O", 0.0611, 0.6498, 0.8346], ["O", 0.3628, 0.0205, 0.7581], ["Ga", 0.0119, 0.6604, 0.9463], ["La", 0.5916, 0.4536, 0.8492], ["La", 0.9447, 0.1598, 0.9243], ["O", 0.4127, 0.513, 0.9129], ["La", 0.5544, 0.6314, 0.7335], ["O", 0.5151, 0.55, 0.644], ["O", 0.5882, 0.0829, 0.7959], ["Ga", 0.1341, 0.6295, 0.8005], ["O", 0.5008, 0.9775, 0.9632], ["O", 0.3061, 0.1593, 0.6468], ["O", 0.4224, 0.5325, 0.8397], ["O", 0.335, 0.6549, 0.9606], ["O", 0.4541, 0.1993, 0.709], ["O", 0.6698, 0.3186, 0.6451], ["O", 0.7124, 0.3091, 0.8459], ["O", 0.3364, 0.8045, 0.6945], ["La", 0.2842, 0.9733, 0.6765], ["La", 0.7553, 0.9779, 0.7914], ["Ga", 0.4539, 0.9267, 0.8162], ["O", 0.7383, 0.3636, 0.7784], ["O", 0.17, 0.8252, 0.9612], ["O", 0.8003, 0.3841, 0.7189], ["La", 0.1087, 0.9758, 0.9193], ["O", 0.2552, 0.2157, 0.7605], ["Ga", 0.7146, 0.5213, 0.781], ["O", 0.6918, 0.9913, 0.8955], ["O", 0.8909, 0.9268, 0.9048], ["O", 0.8262, 0.1876, 0.9625], ["O", 0.9763, 0.6937, 0.6975], ["O", 0.9717, 0.9576, 0.6456], ["Ga", 0.9889, 0.6577, 0.6586], ["La", 0.9603, 0.8141, 0.8255], ["O", 0.9705, 0.4876, 0.9602], ["La", 0.9044, 0.4668, 0.879], ["Ga", 0.5157, 0.7164, 0.8519], ["O", 0.3256, 0.128, 0.9592], ["Ga", 0.8135, 0.5542, 0.7151], ["O", 0.1926, 0.2006, 0.9009], ["La", 0.0776, 0.1644, 0.6707], ["O", 0.1658, 0.2713, 0.8339], ["O", 0.4674, 0.9794, 0.6471], ["O", 0.9895, 0.7, 0.9095], ["O", 0.9731, 0.2758, 0.8743], ["Ga", 0.5229, 0.882, 0.6727], ["O", 0.873, 0.2149, 0.8102], ["La", 0.7439, 0.6898, 0.9226], ["O", 0.3628, 0.9602, 0.9114], ["La", 0.7468, 0.7676, 0.6673], ["O", 0.3935, 0.9825, 0.8472], ["O", 0.4854, 0.4816, 0.9631], ["O", 0.1258, 0.4617, 0.793], ["La", 0.2582, 0.1249, 0.8505], ["O", 0.83, 0.6399, 0.6422], ["O", 0.0413, 0.3494, 0.7013], ["Ga", 0.3113, 0.1129, 0.7842], ["O", 0.151, 0.0496, 0.7081], ["O", 0.0855, 0.6599, 0.7632], ["O", 0.8915, 0.004, 0.8411], ["O", 0.542, 0.5056, 0.7752], ["O", 0.3274, 0.7636, 0.7995], ["La", 0.8215, 0.2836, 0.6729], ["O", 0.7695, 0.5867, 0.8175], ["La", 0.4667, 0.3248, 0.9251], ["La", 0.2685, 0.5318, 0.6836], ["O", 0.4628, 0.2444, 0.8783], ["O", 0.5846, 0.8753, 0.8298], ["O", 0.0006, 0.5034, 0.647], ["O", 0.4056, 0.7306, 0.8793], ["O", 0.1249, 0.5483, 0.8941], ["La", 0.0012, 0.8689, 0.7436], ["O", 0.8864, 0.8788, 0.7821], ["O", 0.6461, 0.3333, 0.962], ["O", 0.1638, 0.9786, 0.8049], ["O", 0.8272, 0.8946, 0.7149], ["O", 0.1964, 0.3696, 0.6449], ["La", 0.3267, 0.7822, 0.7461], ["O", 0.8897, 0.1701, 0.6439], ["O", 0.6424, 0.8711, 0.6427], ["O", 0.686, 0.4916, 0.8966], ["O", 0.1666, 0.3413, 0.9587], ["Ga", 0.7854, 0.9244, 0.8736], ["La", 0.2179, 0.7768, 0.8744], ["Ga", 0.7303, 0.2569, 0.8098], ["O", 0.5244, 0.7264, 0.6909], ["Ga", 0.3018, 0.2142, 0.7226], ["O", 0.7779, 0.2839, 0.9107], ["La", 0.5075, 0.3667, 0.6674], ["Ga", 0.7277, 0.9799, 0.7245], ["La", 0.5837, 0.1164, 0.8781], ["La", 0.5035, 0.818, 0.9274], ["Ga", 0.3488, 0.9786, 0.9503]]}, "structure_after_r2scan": {"lattice_angstrom": [[9.567, 5.524, 0.0], [-9.567, 5.524, 0.0], [0.0, 0.0, 46.35]], "sites_fractional": [["Ga", 0.9988, 0.4984, 0.6056], ["Ga", 0.1662, 0.8352, 0.6038], ["Ga", 0.9953, 0.9936, 0.6064], ["Ga", 0.1682, 0.3397, 0.6064], ["Ga", 0.3324, 0.6673, 0.597], ["Ga", 0.329, 0.1684, 0.6071], ["Ga", 0.5022, 0.5112, 0.6065], ["Ga", 0.6632, 0.8409, 0.6046], ["Ga", 0.4991, 0.0012, 0.6076], ["Ga", 0.6699, 0.3318, 0.6059], ["Ga", 0.8328, 0.6642, 0.603], ["Ga", 0.8408, 0.1641, 0.6063], ["N", 0.1645, 0.6662, 0.5908], ["N", 0.3342, 0.004, 0.5922], ["N", 0.1626, 0.1675, 0.5927], ["N", 0.3347, 0.5017, 0.5902], ["N", 0.4962, 0.8366, 0.5904], ["N", 0.5006, 0.3375, 0.5936], ["N", 0.6687, 0.674, 0.5915], ["N", 0.834, 0.9989, 0.5906], ["N", 0.6692, 0.163, 0.5928], ["N", 0.8335, 0.4974, 0.5905], ["N", 0.9999, 0.8323, 0.5903], ["N", 0.0019, 0.3363, 0.5913], ["Ga", 0.1641, 0.6662, 0.5483], ["Ga", 0.3343, 0.0015, 0.55], ["Ga", 0.1658, 0.1663, 0.5504], ["Ga", 0.3334, 0.4978, 0.5483], ["Ga", 0.5017, 0.8361, 0.5483], ["Ga", 0.5001, 0.3337, 0.5506], ["Ga", 0.6669, 0.6678, 0.5495], ["Ga", 0.8343, 0.0005, 0.5493], ["Ga", 0.6675, 0.1661, 0.5504], ["Ga", 0.8331, 0.499, 0.5491], ["Ga", 0.9997, 0.834, 0.549], ["Ga", 0.0001, 0.3335, 0.5497], ["N", 0.0, 0.5, 0.5355], ["N", 0.1667, 0.8333, 0.5355], ["N", 0.0, 0.0, 0.5355], ["N", 0.1667, 0.3333, 0.5355], ["N", 0.3333, 0.6667, 0.5355], ["N", 0.3333, 0.1667, 0.5355], ["N", 0.5, 0.5, 0.5355], ["N", 0.6667, 0.8333, 0.5355], ["N", 0.5, 0.0, 0.5355], ["N", 0.6667, 0.3333, 0.5355], ["N", 0.8333, 0.6667, 0.5355], ["N", 0.8333, 0.1667, 0.5355], ["Ga", 0.0, 0.5, 0.4933], ["Ga", 0.1667, 0.8333, 0.4933], ["Ga", 0.0, 0.0, 0.4933], ["Ga", 0.1667, 0.3333, 0.4933], ["Ga", 0.3333, 0.6667, 0.4933], ["Ga", 0.3333, 0.1667, 0.4933], ["Ga", 0.5, 0.5, 0.4933], ["Ga", 0.6667, 0.8333, 0.4933], ["Ga", 0.5, 0.0, 0.4933], ["Ga", 0.6667, 0.3333, 0.4933], ["Ga", 0.8333, 0.6667, 0.4933], ["Ga", 0.8333, 0.1667, 0.4933], ["N", 0.1667, 0.6667, 0.4795], ["N", 0.3333, 1.0, 0.4795], ["N", 0.1667, 0.1667, 0.4795], ["N", 0.3333, 0.5, 0.4795], ["N", 0.5, 0.8333, 0.4795], ["N", 0.5, 0.3333, 0.4795], ["N", 0.6667, 0.6667, 0.4795], ["N", 0.8333, 1.0, 0.4795], ["N", 0.6667, 0.1667, 0.4795], ["N", 0.8333, 0.5, 0.4795], ["N", 0.0, 0.8333, 0.4795], ["N", 1.0, 0.3333, 0.4795], ["Ga", 0.1667, 0.6667, 0.4372], ["Ga", 0.3333, 1.0, 0.4372], ["Ga", 0.1667, 0.1667, 0.4372], ["Ga", 0.3333, 0.5, 0.4372], ["Ga", 0.5, 0.8333, 0.4372], ["Ga", 0.5, 0.3333, 0.4372], ["Ga", 0.6667, 0.6667, 0.4372], ["Ga", 0.8333, 1.0, 0.4372], ["Ga", 0.6667, 0.1667, 0.4372], ["Ga", 0.8333, 0.5, 0.4372], ["Ga", 0.0, 0.8333, 0.4372], ["Ga", 1.0, 0.3333, 0.4372], ["N", 0.0, 0.5, 0.4234], ["N", 0.1667, 0.8333, 0.4234], ["N", 0.0, 0.0, 0.4234], ["N", 0.1667, 0.3333, 0.4234], ["N", 0.3333, 0.6667, 0.4234], ["N", 0.3333, 0.1667, 0.4234], ["N", 0.5, 0.5, 0.4234], ["N", 0.6667, 0.8333, 0.4234], ["N", 0.5, 0.0, 0.4234], ["N", 0.6667, 0.3333, 0.4234], ["N", 0.8333, 0.6667, 0.4234], ["N", 0.8333, 0.1667, 0.4234], ["Ga", 0.0, 0.5, 0.3812], ["Ga", 0.1667, 0.8333, 0.3812], ["Ga", 0.0, 0.0, 0.3812], ["Ga", 0.1667, 0.3333, 0.3812], ["Ga", 0.3333, 0.6667, 0.3812], ["Ga", 0.3333, 0.1667, 0.3812], ["Ga", 0.5, 0.5, 0.3812], ["Ga", 0.6667, 0.8333, 0.3812], ["Ga", 0.5, 0.0, 0.3812], ["Ga", 0.6667, 0.3333, 0.3812], ["Ga", 0.8333, 0.6667, 0.3812], ["Ga", 0.8333, 0.1667, 0.3812], ["N", 0.1667, 0.6667, 0.3674], ["N", 0.3333, 1.0, 0.3674], ["N", 0.1667, 0.1667, 0.3674], ["N", 0.3333, 0.5, 0.3674], ["N", 0.5, 0.8333, 0.3674], ["N", 0.5, 0.3333, 0.3674], ["N", 0.6667, 0.6667, 0.3674], ["N", 0.8333, 1.0, 0.3674], ["N", 0.6667, 0.1667, 0.3674], ["N", 0.8333, 0.5, 0.3674], ["N", 0.0, 0.8333, 0.3674], ["N", 1.0, 0.3333, 0.3674], ["H", 0.3333, 1.0, 0.3454], ["H", 0.1667, 0.1667, 0.3454], ["H", 0.3333, 0.5, 0.3454], ["H", 0.5, 0.8333, 0.3454], ["H", 0.6667, 0.6667, 0.3454], ["H", 0.6667, 0.1667, 0.3454], ["H", 0.8333, 0.5, 0.3454], ["H", 0.0, 0.8333, 0.3454], ["H", 1.0, 0.3333, 0.3454], ["Ga", 0.9986, 0.497, 0.0011], ["Ga", 0.1662, 0.8338, 0.0024], ["Ga", 0.9998, 0.0023, 0.9963], ["Ga", 0.1641, 0.3317, 0.9989], ["Ga", 0.3341, 0.667, 0.0007], ["Ga", 0.3327, 0.165, 0.9991], ["Ga", 0.4987, 0.4974, 0.0028], ["Ga", 0.6674, 0.8281, 0.9966], ["Ga", 0.507, 0.9973, 0.0027], ["Ga", 0.6613, 0.3328, 0.002], ["Ga", 0.8353, 0.6662, 0.0008], ["Ga", 0.8323, 0.166, 0.0009], ["N", 0.1653, 0.6652, 0.0138], ["N", 0.3362, 0.9996, 0.0138], ["N", 0.167, 0.1663, 0.0125], ["N", 0.3298, 0.4983, 0.0144], ["N", 0.5037, 0.8288, 0.0143], ["N", 0.495, 0.3283, 0.0151], ["N", 0.6684, 0.6654, 0.0137], ["N", 0.8315, 0.9972, 0.0123], ["N", 0.6674, 0.168, 0.0149], ["N", 0.8328, 0.4983, 0.0146], ["N", 0.001, 0.8376, 0.0137], ["N", 0.0003, 0.3327, 0.0142], ["Ga", 0.1666, 0.6662, 0.0562], ["Ga", 0.334, 0.0008, 0.0562], ["Ga", 0.1664, 0.1664, 0.055], ["Ga", 0.332, 0.4993, 0.0561], ["Ga", 0.5013, 0.8321, 0.056], ["Ga", 0.4989, 0.3321, 0.0566], ["Ga", 0.6673, 0.6676, 0.0558], ["Ga", 0.833, 0.9988, 0.0549], ["Ga", 0.6673, 0.1672, 0.0566], ["Ga", 0.8334, 0.5001, 0.0564], ["Ga", 0.9998, 0.8349, 0.0558], ["Ga", 0.0006, 0.3333, 0.0561], ["N", 0.0, 0.5, 0.0698], ["N", 0.1667, 0.8333, 0.0698], ["N", 0.0, 0.0, 0.0698], ["N", 0.1667, 0.3333, 0.0698], ["N", 0.3333, 0.6667, 0.0698], ["N", 0.3333, 0.1667, 0.0698], ["N", 0.5, 0.5, 0.0698], ["N", 0.6667, 0.8333, 0.0698], ["N", 0.5, 0.0, 0.0698], ["N", 0.6667, 0.3333, 0.0698], ["N", 0.8333, 0.6667, 0.0698], ["N", 0.8333, 0.1667, 0.0698], ["Ga", 0.0, 0.5, 0.1121], ["Ga", 0.1667, 0.8333, 0.1121], ["Ga", 0.0, 0.0, 0.1121], ["Ga", 0.1667, 0.3333, 0.1121], ["Ga", 0.3333, 0.6667, 0.1121], ["Ga", 0.3333, 0.1667, 0.1121], ["Ga", 0.5, 0.5, 0.1121], ["Ga", 0.6667, 0.8333, 0.1121], ["Ga", 0.5, 0.0, 0.1121], ["Ga", 0.6667, 0.3333, 0.1121], ["Ga", 0.8333, 0.6667, 0.1121], ["Ga", 0.8333, 0.1667, 0.1121], ["N", 0.1667, 0.6667, 0.1259], ["N", 0.3333, 1.0, 0.1259], ["N", 0.1667, 0.1667, 0.1259], ["N", 0.3333, 0.5, 0.1259], ["N", 0.5, 0.8333, 0.1259], ["N", 0.5, 0.3333, 0.1259], ["N", 0.6667, 0.6667, 0.1259], ["N", 0.8333, 1.0, 0.1259], ["N", 0.6667, 0.1667, 0.1259], ["N", 0.8333, 0.5, 0.1259], ["N", 0.0, 0.8333, 0.1259], ["N", 1.0, 0.3333, 0.1259], ["Ga", 0.1667, 0.6667, 0.1681], ["Ga", 0.3333, 1.0, 0.1681], ["Ga", 0.1667, 0.1667, 0.1681], ["Ga", 0.3333, 0.5, 0.1681], ["Ga", 0.5, 0.8333, 0.1681], ["Ga", 0.5, 0.3333, 0.1681], ["Ga", 0.6667, 0.6667, 0.1681], ["Ga", 0.8333, 1.0, 0.1681], ["Ga", 0.6667, 0.1667, 0.1681], ["Ga", 0.8333, 0.5, 0.1681], ["Ga", 0.0, 0.8333, 0.1681], ["Ga", 1.0, 0.3333, 0.1681], ["N", 0.0, 0.5, 0.1819], ["N", 0.1667, 0.8333, 0.1819], ["N", 0.0, 0.0, 0.1819], ["N", 0.1667, 0.3333, 0.1819], ["N", 0.3333, 0.6667, 0.1819], ["N", 0.3333, 0.1667, 0.1819], ["N", 0.5, 0.5, 0.1819], ["N", 0.6667, 0.8333, 0.1819], ["N", 0.5, 0.0, 0.1819], ["N", 0.6667, 0.3333, 0.1819], ["N", 0.8333, 0.6667, 0.1819], ["N", 0.8333, 0.1667, 0.1819], ["Ga", 0.0, 0.5, 0.2241], ["Ga", 0.1667, 0.8333, 0.2241], ["Ga", 0.0, 0.0, 0.2241], ["Ga", 0.1667, 0.3333, 0.2241], ["Ga", 0.3333, 0.6667, 0.2241], ["Ga", 0.3333, 0.1667, 0.2241], ["Ga", 0.5, 0.5, 0.2241], ["Ga", 0.6667, 0.8333, 0.2241], ["Ga", 0.5, 0.0, 0.2241], ["Ga", 0.6667, 0.3333, 0.2241], ["Ga", 0.8333, 0.6667, 0.2241], ["Ga", 0.8333, 0.1667, 0.2241], ["N", 0.1667, 0.6667, 0.2379], ["N", 0.3333, 1.0, 0.2379], ["N", 0.1667, 0.1667, 0.2379], ["N", 0.3333, 0.5, 0.2379], ["N", 0.5, 0.8333, 0.2379], ["N", 0.5, 0.3333, 0.2379], ["N", 0.6667, 0.6667, 0.2379], ["N", 0.8333, 1.0, 0.2379], ["N", 0.6667, 0.1667, 0.2379], ["N", 0.8333, 0.5, 0.2379], ["N", 0.0, 0.8333, 0.2379], ["N", 1.0, 0.3333, 0.2379], ["H", 0.3333, 1.0, 0.26], ["H", 0.1667, 0.1667, 0.26], ["H", 0.3333, 0.5, 0.26], ["H", 0.5, 0.8333, 0.26], ["H", 0.6667, 0.6667, 0.26], ["H", 0.6667, 0.1667, 0.26], ["H", 0.8333, 0.5, 0.26], ["H", 0.0, 0.8333, 0.26], ["H", 1.0, 0.3333, 0.26], ["O", 0.8321, 0.1574, 0.7473], ["O", 0.6025, 0.8908, 0.7516], ["O", 0.6589, 0.0533, 0.697], ["O", 0.1509, 0.8125, 0.6431], ["O", 0.1177, 0.9303, 0.8677], ["O", 0.0051, 0.0216, 0.9572], ["La", 0.6059, 0.1779, 0.7426], ["Ga", 0.8054, 0.3368, 0.9485], ["O", 0.351, 0.5841, 0.7414], ["La", 0.9951, 0.4023, 0.749], ["O", 0.6707, 0.5657, 0.6996], ["O", 0.6631, 0.8062, 0.9568], ["Ga", 0.9929, 0.2277, 0.8383], ["O", 0.8234, 0.6434, 0.7501], ["O", 0.8653, 0.6755, 0.9617], ["O", 0.3198, 0.3507, 0.6982], ["O", 0.6985, 0.7547, 0.8658], ["Ga", 0.3313, 0.4969, 0.9489], ["O", 0.4247, 0.2675, 0.8114], ["La", 0.3264, 0.4388, 0.7909], ["La", 0.2478, 0.4577, 0.8771], ["O", 0.0716, 0.6696, 0.8344], ["O", 0.3706, 0.0301, 0.7585], ["Ga", 0.0196, 0.672, 0.9459], ["La", 0.5979, 0.4665, 0.8482], ["La", 0.9597, 0.1796, 0.9229], ["O", 0.4214, 0.5335, 0.9135], ["La", 0.5977, 0.671, 0.737], ["O", 0.5088, 0.5482, 0.645], ["O", 0.6013, 0.0998, 0.7953], ["Ga", 0.147, 0.6568, 0.8], ["O", 0.5057, 0.9782, 0.9631], ["O", 0.3148, 0.1652, 0.647], ["O", 0.4361, 0.551, 0.8384], ["O", 0.3369, 0.6587, 0.9608], ["O", 0.463, 0.2047, 0.7089], ["O", 0.6791, 0.3239, 0.6452], ["O", 0.7187, 0.3191, 0.8461], ["O", 0.3493, 0.8139, 0.6953], ["La", 0.2914, 0.9768, 0.6768], ["La", 0.7741, 0.0017, 0.7913], ["Ga", 0.4688, 0.9455, 0.8159], ["O", 0.7515, 0.3765, 0.7777], ["O", 0.1771, 0.8338, 0.9612], ["O", 0.8002, 0.3896, 0.7184], ["La", 0.1298, 0.0015, 0.9185], ["O", 0.2713, 0.2327, 0.7604], ["Ga", 0.7311, 0.5346, 0.7819], ["O", 0.6937, 0.9992, 0.895], ["O", 0.9089, 0.9549, 0.9026], ["O", 0.8335, 0.1959, 0.9619], ["O", 0.9839, 0.6975, 0.6971], ["O", 0.9806, 0.9667, 0.6456], ["Ga", 0.9945, 0.6647, 0.6584], ["La", 0.9628, 0.8283, 0.8269], ["O", 0.9792, 0.4981, 0.9598], ["La", 0.9125, 0.4824, 0.8781], ["Ga", 0.5309, 0.7344, 0.8503], ["O", 0.3377, 0.1377, 0.9584], ["Ga", 0.8219, 0.5636, 0.7152], ["O", 0.1913, 0.2219, 0.9009], ["La", 0.0908, 0.1721, 0.6712], ["O", 0.1797, 0.298, 0.8325], ["O", 0.4715, 0.9791, 0.6468], ["O", 0.0025, 0.7217, 0.9096], ["O", 0.9817, 0.2966, 0.8733], ["Ga", 0.5347, 0.892, 0.6734], ["O", 0.8903, 0.2418, 0.8085], ["La", 0.7697, 0.7206, 0.9211], ["O", 0.3707, 0.9681, 0.9112], ["La", 0.7603, 0.7805, 0.6687], ["O", 0.4045, 0.001, 0.8464], ["O", 0.4748, 0.4743, 0.9642], ["O", 0.1407, 0.4922, 0.79], ["La", 0.2648, 0.1451, 0.8491], ["O", 0.8336, 0.6465, 0.6424], ["O", 0.0595, 0.3771, 0.7029], ["Ga", 0.3225, 0.1267, 0.7844], ["O", 0.1581, 0.0469, 0.7094], ["O", 0.1038, 0.7034, 0.7638], ["O", 0.9073, 0.0296, 0.8402], ["O", 0.5628, 0.5285, 0.7777], ["O", 0.3424, 0.7797, 0.8003], ["La", 0.8419, 0.3007, 0.6733], ["O", 0.7872, 0.5941, 0.8188], ["La", 0.4942, 0.3494, 0.9253], ["La", 0.2945, 0.5396, 0.6851], ["O", 0.4657, 0.2593, 0.8791], ["O", 0.6015, 0.8969, 0.8293], ["O", 0.0042, 0.5111, 0.6459], ["O", 0.4144, 0.7418, 0.8773], ["O", 0.1341, 0.5665, 0.8938], ["La", 0.0261, 0.876, 0.7479], ["O", 0.8802, 0.8757, 0.783], ["O", 0.6536, 0.3388, 0.9621], ["O", 0.164, 0.9934, 0.803], ["O", 0.8345, 0.9012, 0.7161], ["O", 0.1966, 0.3756, 0.6449], ["La", 0.3444, 0.7913, 0.7467], ["O", 0.8939, 0.1738, 0.6442], ["O", 0.648, 0.8721, 0.6429], ["O", 0.6973, 0.5148, 0.896], ["O", 0.1632, 0.3462, 0.9588], ["Ga", 0.797, 0.9477, 0.8721], ["La", 0.2285, 0.794, 0.8732], ["Ga", 0.7396, 0.2725, 0.8098], ["O", 0.5433, 0.7428, 0.6925], ["Ga", 0.3086, 0.2141, 0.7229], ["O", 0.7837, 0.3008, 0.9104], ["La", 0.5211, 0.3734, 0.6686], ["Ga", 0.745, 0.998, 0.7239], ["La", 0.5887, 0.1286, 0.8787], ["La", 0.504, 0.8173, 0.9262], ["Ga", 0.3573, 0.9852, 0.9502]]}, "definitions": "The barrier for holes is the channel's valence edge less the insulator's, and that for electrons is the insulator's conduction edge less the channel's. By our own rule, the glass's valence edge passes over one filled level for every 20 anions, which in oxides usually puts it 0.2 to 0.7 eV under the highest, and with nitrogen can put it further. Its conduction edge passes over up to as many empty levels that are spread over fewer than ten atoms.", "run_times": ["r²SCAN and HSE06 on the channel's crystal (4 atoms): 11 s on 16 vCPUs (Intel Xeon).", "melt, quench and vibrations of the glass with PET-MAD, 6 runs (100 atoms): 925 to 2,149 s each on 4 vCPUs (AMD EPYC, Intel Xeon).", "r²SCAN relaxation of the glass in the DFT code, 6 runs (100 atoms): 144 to 600 s each on 16 vCPUs (AMD EPYC).", "levels of the glass in the DFT code, once with HSE06 and twice with dielectric-dependent PBE0, 6 runs (100 atoms): 343 to 1,923 s each on 16 vCPUs (AMD EPYC, Intel Xeon).", "melt and quench of the insulator on the channel with PET-MAD, 10 runs (282 atoms): 697 to 1,788 s each on 16 vCPUs (AMD EPYC, Intel Xeon).", "r²SCAN relaxation of the stack in the DFT code, 10 runs (372 atoms): 405 to 843 s each on 16 vCPUs (AMD EPYC, Intel Xeon)."]}